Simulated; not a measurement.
{"property": "migration barrier of a dopant or an impurity", "host": "GaSb", "host_structure": "zinc-blende", "guest": "Cl", "defect": "interstitial Cl", "charge": -1, "unpaired_electrons": 0, "choice_of_charge": "A rough first look in r²SCAN tried the charges +1 and −1. This one was taken as the lowest of those over part of the gap. It needn't be the stable one at a given Fermi level.", "definition": "The highest point of the lowest path that was found on which the guest can travel without end in at least one direction, counted from the defect's lowest form (a form is a relaxed local minimum), at a fixed charge and spin. As for diffusion in equilibrium, the path needn't pass through that form, though a guest that starts there has to get out of it first. The guest may take a host atom's site while that atom stays beside it (within 3.3 Å for the lowest form, unless the path has a lower one, and about 4.7 Å on the way, or 0.3 Å more in the larger cell). It leaves out the energy to form the defect, and any trapping at others.", "method": "Plane-wave PAW DFT in our DFT code, on the host's r²SCAN lattice, with the supercell fixed and all atoms free. Forms were relaxed from many starts and joined by climbing-image elastic bands, in r²SCAN at 420 eV, in 64 sites with 2×2×2 k-points. The search then went on from its low forms and hops in 128 sites with one mean-value k-point. In all it took 91 relaxations and 69 bands in r²SCAN. r²SCAN's barrier is from single points on the deciding structures, at 520 eV with 2×2×2 k-points. HSE06's adds to each of those the change from r²SCAN to HSE06 in the 64-site cell, where both relaxed the forms and the bands. HSE06 had no search of its own. The barrier has no spin polarisation. Single points at 420 eV, with the searches' k-points, then tested the lowest form and the highest saddle against r²SCAN's triplet and, if that lay under 2.5 eV above, against a start with opposite spins. Warnings about magnetism can come from those. A charged cell has a uniform background, and no correction, which would nearly cancel in a barrier. There is no zero-point, thermal, spin–orbit or added dispersion term.", "known_errors": "Against measured barriers of interstitials, r²SCAN missed 13 in covalent semiconductors, mostly silicon, by 0.11 eV on average (at worst 0.75 too low); 5 of H, Li and He in TiO₂, SnO₂ and In₂O₃ by 0.42 eV on average (at worst 1.15 too low); and 10 loosely measured ones, most in nitrides, by 0.43 eV on average (at worst 1.15 too low). HSE06 did about as well. None was of a halogen or in HfO₂, ZrO₂ or Al₂O₃, and a measured barrier can include trapping or be along a harder direction. The search can miss a lower form or path. A second one, with other random starts and twice the effort, moved 3 of 97 barriers by over 0.1 eV. VASP, on the same structures, came within 0.02 eV of 18 r²SCAN barriers of closed-shell defects in hosts with a gap, on average, and 0.11 at worst.", "migration_barrier_eV": {"r2SCAN": 1.04, "HSE06": 1.09}, "r2SCAN_barrier_is_for_travel": "in all three dimensions, to within about 0.05 eV", "directions": {"about": "These are r²SCAN's as relaxed, and those by extent count from form A. Directions and planes are in the conventional cell, and stand for their equivalents, which together may span more dimensions than one path does. All but the lowest had a lighter search, and so are upper bounds.", "r2SCAN_barriers_by_extent_of_travel_eV": {"in all three dimensions": 1.04}}, "path": {"about": "Structures and energies here are r²SCAN's as relaxed, before the final single points, and energies count from form A. A letter stands for all of a form's copies by symmetry, and a hop may be taken either way. Up to five of the lowest forms are listed, with those on the path. Other atoms than those named may lie well off their sites.", "forms": {"A": {"r2SCAN_energy_eV": 0.0, "is": "Cl between the sites. Nearest to the guest are 4 Ga at 2.62 to 2.68 Å and 6 Sb at 3.16 to 3.17 Å."}, "B": {"r2SCAN_energy_eV": 0.52, "is": "Cl between the sites. Nearest to the guest are 1 Ga at 2.32 Å and 1 Sb at 2.88 Å."}, "C": {"r2SCAN_energy_eV": 0.53, "is": "Cl between the sites. Nearest to the guest are 4 Sb at 2.80 to 2.83 Å and 6 Ga at 3.06 to 3.08 Å."}, "D": {"r2SCAN_energy_eV": 0.6, "is": "Cl between the sites, with a displaced Sb atom 2.9 Å from it. Nearest to the guest are 1 Ga at 2.21 Å."}, "E": {"r2SCAN_energy_eV": 0.73, "is": "Cl between the sites. Nearest to the guest are 1 Ga at 2.29 Å and 1 Sb at 2.85 Å."}}, "hops": [{"hop": 1, "between": ["A", "C"], "largest_moves": "Cl by 2.6 Å", "r2SCAN_energies_along_it_eV": [0.0, 0.21, 0.73, 1.05, 0.85, 0.6, 0.54], "is_the_highest": true}], "a_sequence_of_hops_that_repeats": [1, 1], "at_the_highest_saddle": "Nearest to the guest are 3 Ga at 2.56 to 2.62 Å and 3 Sb at 2.84 to 2.85 Å."}, "r2SCAN_as_relaxed_by_sites_in_the_supercell_eV": {"64": 1.01, "128": 1.04, "64, for the larger cell's form and saddle": 1.01}, "structures": {"about": "The cells are the host's r²SCAN ones. The atoms are those within 4.5 Å of the guest, in Å from it, as r²SCAN relaxed them. The saddle needn't lie beside the lowest form.", "space_group": "F-43m (216)", "conventional_cell_ang": [[6.132, 0.0, 0.0], [0.0, 6.132, 0.0], [0.0, 0.0, 6.132]], "supercell_ang": [[0.0, 12.265, 12.265], [12.265, 0.0, 12.265], [12.265, 12.265, 0.0]], "lowest_form": ["Cl 0.00 0.00 0.00", "Ga 1.50 1.52 -1.51", "Ga 1.51 -1.52 1.53", "Ga -1.56 1.54 1.55", "Ga -1.56 -1.55 -1.54", "Sb -0.02 0.00 -3.16", "Sb 3.16 0.00 0.01", "Sb -0.02 3.17 0.01", "Sb -0.02 -3.17 0.01", "Sb -3.17 -0.01 0.01", "Sb -0.02 0.00 3.17"], "highest_saddle": ["Cl 0.00 0.00 0.00", "Ga 0.67 2.37 -0.69", "Ga 0.67 -0.69 2.37", "Ga -2.42 -0.71 -0.71", "Sb -1.07 1.05 -2.42", "Sb -1.07 -2.42 1.05", "Sb 2.42 1.06 1.06", "Sb 2.06 -2.07 -2.07", "Ga 3.70 -0.57 -0.57", "Ga 0.54 -0.58 -3.72", "Ga 0.54 -3.72 -0.58", "Sb -0.87 3.91 0.85", "Sb -0.87 0.85 3.91", "Sb -3.94 0.84 0.84", "Ga -2.41 2.37 2.37"]}, "warnings_in_any_run_including_those_set_aside": {"cutoff_below_recommended": "The cutoff of 420 eV is below the recommended 500 eV.", "neb_end_point": "The last end point has a residual force of 0.182 eV/Å, so the barrier from this end point is underestimated.", "barrier_in_doubt": "The path is highest at an end point, so it has no barrier, to the accuracy of force_tolerance.", "lost_moment": "An atom or the cell lost its initial magnetic moment."}, "run_times": ["a first look at one charge, with several r²SCAN relaxations side by side, in our DFT code (65 atoms): 909 s on 16 vCPUs (AMD EPYC).", "a stretch of the search, which is many r²SCAN relaxations and elastic bands, in our DFT code, 7 runs (65 to 129 atoms): 4,832 to 6,547 s each on 16 vCPUs (AMD EPYC).", "r²SCAN single point, in our DFT code, 2 runs (65 atoms): 76 to 82 s each on 16 vCPUs (AMD EPYC).", "r²SCAN single point, at the higher cutoff and on the finer mesh, in our DFT code, 5 runs (129 atoms): 223 to 250 s each on 16 vCPUs (AMD EPYC).", "relaxations in r²SCAN and then in HSE06, in our DFT code (65 atoms): 371 s on 16 vCPUs (AMD EPYC).", "elastic bands in r²SCAN and then in HSE06, with their ends' relaxations, in our DFT code, 4 runs (65 atoms): 649 to 2,092 s each on 32 vCPUs (AMD EPYC).", "HSE06 single point, in our DFT code (65 atoms): 343 s on 16 vCPUs (AMD EPYC).", "r²SCAN single points that test a closed shell against spin-polarised states, in our DFT code (129 atoms): 501 s on 16 vCPUs (AMD EPYC).", "r²SCAN and HSE06 single points that test a closed shell against spin-polarised states, in our DFT code, 2 runs (65 atoms): 2,002 to 2,347 s each on 16 vCPUs (AMD EPYC)."]}